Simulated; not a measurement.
{"formula": "Ba6SbS2Br3", "space_group": "C2/m", "property": "relaxed structure and formation energy", "method": {"name": "r²SCAN+rVV10", "program": "dft"}, "notes": ["A learned potential took the relaxation's first steps, and DFT finished it. No distortion of lower symmetry was looked for, except any that an order of spins or orbitals brings, so the crystal may be unstable against one.", "The values with spin–orbit coupling rest on a further run, with no atom moved. All the others leave it out.", "The hull is built from a list of measured and predicted phases of these elements, in the same method. Most of those were relaxed by a learned potential and then loosely by DFT, which in a few left the potential's cell as it was.", "The states at the Fermi level are averaged over about 0.1 eV.", "A label such as Ba1 counts that element's sites, in the structure's order.", "Our list of phases has no other structure of this formula, so none was compared."], "values": {"formation_energy_eV_per_atom": -2.062, "energy_above_hull_meV_per_atom": 11, "cohesive_energy_eV_per_atom": 4.29, "band_gap_eV": 0.0, "states_at_fermi_level_per_eV_per_atom": 0.35, "unenhanced_sommerfeld_coefficient_mJ_per_K2_per_mol_of_atoms": 0.82, "density_g_per_cm3": 4.8, "volume_Å3_per_atom": 36.06, "magnetic_order": "none", "formation_energy_with_spin_orbit_eV_per_atom": -2.061, "band_gap_with_spin_orbit_eV": 0.0, "states_at_fermi_level_with_spin_orbit_per_eV_per_atom": 0.35, "dimensions_of_bonding": 3, "is_polar": false, "nearest_neighbours_Å": {"Ba–S": 3.16, "Ba–Br": 3.31, "Ba–Sb": 3.31}, "neighbours": {"Ba1": "2 S at 3.16 Å, 3 Br (1 at 3.31 and 2 at 3.40 Å) and 1 Sb at 3.31 Å", "Ba2": "2 S at 3.16 and 3.17 Å, 1 Sb at 3.32 Å and 3 Br (1 at 3.35, 1 at 3.44 and 1 at 3.45 Å)", "Sb": "6 Ba (2 at 3.31 and 4 at 3.32 Å) [octahedron, angles 85 to 95°]", "S": "6 Ba (4 at 3.16 and 2 at 3.17 Å)", "Br1": "6 Ba (2 at 3.31 and 4 at 3.44 Å)", "Br2": "6 Ba (2 at 3.35, 2 at 3.40 and 2 at 3.45 Å)"}, "lowest_mixture_of_other_formulas": [{"formula": "Ba2SBr", "space_group": "R-3m", "share_of_atoms": 0.667, "formation_energy_eV_per_atom": -2.198, "structure_is_from": "Alexandria"}, {"formula": "Ba5Sb3Br", "space_group": "P6_3/mcm", "share_of_atoms": 0.25, "formation_energy_eV_per_atom": -1.577, "structure_is_by_analogy": true}, {"formula": "BaBr2", "space_group": "Pnma", "share_of_atoms": 0.083, "formation_energy_eV_per_atom": -2.556, "structure_is_from": "the Materials Project"}], "energy_above_that_mixture_meV_per_atom": 11}, "structure": {"cell": {"a": 8.075, "b": 13.983, "c": 8.127, "beta": 109.43}, "sites": [["Ba", "4i", 0.2724, 0, 0.7718], ["Ba", "8j", 0.251, 0.1743, 0.2297], ["Sb", "2a", 0, 0, 0], ["S", "4g", 0, 0.3329, 0], ["Br", "2d", 0, 0.5, 0.5], ["Br", "4h", 0, 0.1609, 0.5]], "relaxed_in": "r²SCAN+rVV10", "before_relaxation": {"source": "a calculated one from the Alexandria database", "space_group": "C2/m", "cell": {"a": 8.171, "b": 14.136, "c": 8.303, "beta": 109.2}, "sites": [["Ba", "4i", 0.273, 0, 0.7751], ["Ba", "8j", 0.2494, 0.1742, 0.225], ["Sb", "2a", 0, 0, 0], ["S", "4g", 0, 0.3332, 0], ["Br", "2d", 0, 0.5, 0.5], ["Br", "4h", 0, 0.1621, 0.5]]}}, "notes_on_the_results": {"notes": ["Through its 2 S and 3 Br, each Ba shares edges with 8 Ba, and corners with 9 Ba (Ba–S/Br–Ba 90 to 180°). That count leaves out Sb.", "The formation energy is relative to bcc Ba, rhombohedral Sb, orthorhombic S₈ and solid Br₂.", "No moments survive from a start with parallel spins."], "on_the_method": {"known_error": "On compounds with a large volume per atom in our tests, it missed measured formation enthalpies by 0.06 eV per atom and volumes by 1.7% on average. Its competing phases and elements may have used any of our builds. Put on one zero, their energies agreed within 0.13 meV per atom in nine of ten, but about one magnetic run in fifty ended in another state."}}, "run_times": {"relaxation_and_ground_state": ["The learned potential PET-MAD, first guess at the structure, which DFT may not use (12 atoms): 14 s on 4 vCPUs (AMD EPYC).", "r²SCAN+rVV10 single point (12 atoms, 3×3×3 k-mesh, spin-polarised): 27 s on 4 vCPUs (Intel Xeon).", "r²SCAN+rVV10 single point, 2 runs (12 atoms, 84 k-points, light settings): 15 s and 19 s (spin-polarised) on 16 vCPUs (Intel Xeon).", "r²SCAN+rVV10 relaxation, 2 runs (12 atoms): 20 s (6×6×6 k-mesh, 2 steps) and 23 s (100 k-points, 5 steps) on 16 vCPUs (Intel Xeon).", "r²SCAN+rVV10 single point with band energies (12 atoms, 96 k-points, bands at 150 k-points): 42 s on 16 vCPUs (Intel Xeon).", "r²SCAN+rVV10 single point with density of states (12 atoms, 45 k-points, 360-point k-mesh for the density of states): 19 s on 16 vCPUs (Intel Xeon).", "r²SCAN+rVV10+SOC single point with density of states (12 atoms, 45 k-points, 360-point k-mesh for the density of states): 76 s on 16 vCPUs (Intel Xeon).", "Together these used 60 vCPU-minutes."]}}